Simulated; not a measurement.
{"formula": "SrZnOTe", "space_group": "P6_3mc", "property": "effective masses", "method": {"name": "r²SCAN without spin–orbit coupling or phonons, as the bare bands' conductivity masses, averaged over each edge's carriers at 300 K", "program": "The DFT code and BoltzTraP2 26.3.1", "known_error": "In our tests against HSE06 with spin–orbit coupling, r²SCAN's mean masses were 8% off for the electrons of 12 semiconductors and 13% off for the holes of nine, which were mostly too light."}, "notes": ["A carrier's mass is the harmonic mean over directions.", "The distance to the next band is the least at one k-point, among the states within 0.1 eV of the edge.", "Spin–orbit coupling on its heavy atoms can change the masses markedly.", "The remaining notes are on the crystal's structure and ground state.", "The gap of an oxide of Zn, Cd, In or tetravalent Sn in r²SCAN is often half the real one.", "With spin–orbit coupling a gap in r²SCAN is usually too narrow, so it needn't be nearer the real one than the gap without."], "structure": {"cell": {"a": 4.185, "c": 12.374}, "sites": [["Sr", "2b", "1/3", "2/3", 0], ["Zn", "2a", 0, 0, 0.1993], ["O", "2a", 0, 0, 0.0463], ["Te", "2b", "1/3", "2/3", 0.2878]], "relaxed_in": "r²SCAN", "starting_structure": "a calculated one, made by putting other elements into a structure from the Materials Project or the Crystallography Open Database and relaxing it with the learned potential PET-OMat"}, "values": {"electron_mass_mₑ": 0.23, "electron_masses_by_direction_mₑ": {"in the ab plane": 0.23, "along c": 0.25}, "electron_density_of_states_mass_mₑ": 0.23, "effective_density_of_conduction_states_at_300_K_per_cm3": 2.7e+18, "conduction_bottom_at": "Γ", "distance_to_the_next_conduction_band_eV": 0.46, "hole_mass_mₑ": 0.71, "hole_masses_by_direction_mₑ": {"in the ab plane": 0.5, "along c": 4.4}, "hole_density_of_states_mass_mₑ": 1.5, "effective_density_of_valence_states_at_300_K_per_cm3": 4.8e+19, "valence_top_at": "Γ", "distance_to_the_next_valence_band_eV": 0.0}, "ground_state": {"method": "r²SCAN", "program": "dft", "energy_above_hull_meV_per_atom": 12, "magnetic_order": "none"}, "notes_on_the_results": {"notes": ["Two bands meet at the valence top."]}, "run_times": {"this_property": ["r²SCAN single point with band energies, 4 runs (8 atoms, 72 k-points): from 15 s (bands at 44 k-points) to 29 s (bands at 88 k-points) on 4 vCPUs (AMD EPYC), summing to 77 s.", "r²SCAN single point with band energies, 2 runs (8 atoms, 72 k-points, bands at 320 k-points): 9 to 11 s each on 16 vCPUs (AMD EPYC).", "BoltzTraP2, band interpolation and Boltzmann transport (8 atoms, 6 bands, 203 irreducible k-points): 23 s on 4 vCPUs (AMD EPYC).", "Together these used 12 vCPU-minutes."]}}